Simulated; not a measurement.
{"conductor": "Al (fcc)", "grain_boundary": "asymmetric 48.2° boundary (5 -7 1)/(-1 -1 1) (Σ15)", "series": ["Asymmetric high-angle grain boundaries in Al (fcc)", "The asymmetric 48.2° boundary (5 -7 1)/(-1 -1 1) (Σ15) in cubic conductors"], "method_of_the_energies": "Plane-wave PAW DFT in our DFT code, at 0 K, without vibrations or spin–orbit coupling. The periodic cell has 128 atoms, and two boundaries about 15 Å apart, which an inversion makes alike. r²SCAN relaxed its atoms (to 0.015 eV/Å, on a coarser mesh, and without the program's test for saddles) and its third vector. The energies are single points on a mesh of 348 k-points in the whole zone, in 3 layers along the normal, with a Gaussian smearing of 0.15 eV extrapolated to none, and with the search for lower electronic states on. Those in PBEsol and RPBE are on r²SCAN's structures, scaled evenly to each method's own bulk volume. The plane waves fade out smoothly around 450 eV in r²SCAN, 450 eV in PBEsol and 450 eV in RPBE. The boundary's energy is the excess over the perfect crystal, on the same k-points in the plane, so that much of their error cancels.", "method_of_the_resistance": "Landauer transmission at zero bias between two semi-infinite perfect crystals, from plane-wave PAW DFT in our DFT code, in r²SCAN, PBEsol and LAK (the meta-GGA of Lebeda, Aschebrock and Kümmel), all on one structure. The junction's potential comes from a slab of 200 atoms, with about 15 Å or more of each crystal, k-points that span 38 Å or more, a Gaussian smearing of 0.1 eV and no search for lower electronic states. Each crystal's potential comes from a bulk run of its own. The plane waves fade out smoothly around 300 eV in r²SCAN, 300 eV in PBEsol and 570 eV in LAK. The conductance per area, G, is averaged over the electrons' energies at 300 K, with the atoms at rest, and is summed over 72 inequivalent k-points in r²SCAN, on a fixed mesh of 14×10. With G₁ and G₂ the perfect crystals' ballistic conductances, the specific resistance is 1/G − (1/G₁ + 1/G₂)/2, a formula that takes the arriving electrons' directions to be randomised. 1 fΩ m² is 10⁻¹⁵ Ω m². The junction is one boundary of the periodic cell, cut midway to the next on each side, and not relaxed again. The program's second, refined self-consistent run was left out.", "structure_found_by": "Learned potentials only proposed the structures. 2 independent searches, and one more from their best, made 5,364 trials on the learned NEP89 and PET-MAD-XS, many with annealing, that varied the grains' slide and the boundary's number of atoms. The learned PET-MAD ranked the best. r²SCAN relaxed 5 candidates, and this is the lowest that ended soundly, as the relaxation's mesh ranked them. No larger repeat was tried, and the search kept the boundary to a layer about 10 Å thick.", "tests": "These tests began from our usual meshes, which have a single layer of k-points along the normal. We tested one randomly drawn high-angle boundary in each of nine conductors, in r²SCAN. Grains about 1.7 times as thick changed the energy by at most 3%. Outside MoSi2, they changed the resistance by 4% in Cu and by under 2% in the rest. In six, 18 Å of each crystal in place of 11, and a finer sum over k-points, each changed the resistance by under 1%. MoSi2's changed by 7% with a longer slab and by 2% with a finer sum. Searches twice as long, from other seeds, changed the energy by at most 1.9% for eight boundaries in elemental metals and eight in compounds, but two of their resistances by 5 and 9%. For one boundary each in CoAl, RhAl, IrAl, NiSi and NiSi2, 22 Å of each crystal in place of 15 changed the resistance by at most 0.4%, though a crystal's potential had strayed by up to 0.5 eV. On 15 ordered grain boundaries in 11 conductors, 25 Å of each crystal in the slab changed the resistance by at most 0.5%. As a second code, SIESTA with TBtrans repeated 21 of our smaller general boundaries and faults in PBEsol, on the same structures and by the same formula. Of those, 9 had guests, and all were drawn at random. Our DFT code's whole resistance differed from SIESTA's by a median 0.9%, and by at most 19%.", "lab_check": "This method missed its lab check. As a share of what measured polycrystals show for each boundary crossed, which is itself uncertain by up to twofold, the median resistance of three to five clean general boundaries was about 110% in Al, 30% in Cu and 30% in Ni. Against less certain measurements it was about 110% in Ag, 50% in Au and 90% in Mo. In Zn the search gave too few boundaries to compare. Earlier studies by this method missed too, as real boundaries in bulk metals resisted more than the calculated ones. These energies haven't been compared with measurements.", "geometry": {"chosen": "At random, from the boundaries with unlike planes on the two sides that fit a small periodic cell, are turned by over 15° and lie over 10° from a symmetric one, leaving out those near Σ3 to Σ11. It stands for a general boundary, but isn't a draw from a real film's.", "lower grain": {"plane": "(5 -7 1)", "along_x": "[2 1 -3]"}, "upper grain": {"plane": "(-1 -1 1)", "along_x": "[2 -3 -1]"}, "disorientation_deg": 48.2, "that_smallest_equivalent_rotation's_axis_from_the_boundary's_normal_deg": 39, "sigma": 15, "largest_strain_of_either_grain_in_the_plane_percent": 0.0, "r²SCAN_lattice_constants_A": [3.995, 3.995, 3.995]}, "energy_J_m2": {"r²SCAN": 0.59, "PBEsol": 0.5, "RPBE": 0.44}, "resistance": {"r²SCAN": {"specific_resistance_fOhm_m2": 0.348, "conductance_per_fOhm_m2": 0.9334, "perfect_crystal's_ballistic_conductance_per_fOhm_m2": {"lower grain": 1.37, "upper grain": 1.39}, "percent_of_channels_reflected": {"lower grain": 32.1, "upper grain": 33.0}, "percent_that_must_reflect_for_want_of_a_channel_at_the_same_wavevector_of_this_cell": {"lower grain": 4.0, "upper grain": 6.0}, "change_in_the_resistance_on_every_other_k_point_percent": -2.6}, "PBEsol": {"specific_resistance_fOhm_m2": 0.308, "conductance_per_fOhm_m2": 1.01, "perfect_crystal's_ballistic_conductance_per_fOhm_m2": {"lower grain": 1.46, "upper grain": 1.47}, "percent_of_channels_reflected": {"lower grain": 30.8, "upper grain": 31.4}, "percent_that_must_reflect_for_want_of_a_channel_at_the_same_wavevector_of_this_cell": {"lower grain": 5.0, "upper grain": 6.0}, "change_in_the_resistance_on_every_other_k_point_percent": -3.3}, "LAK": {"specific_resistance_fOhm_m2": 0.358, "conductance_per_fOhm_m2": 0.9135, "perfect_crystal's_ballistic_conductance_per_fOhm_m2": {"lower grain": 1.35, "upper grain": 1.37}, "percent_of_channels_reflected": {"lower grain": 32.1, "upper grain": 33.3}, "percent_that_must_reflect_for_want_of_a_channel_at_the_same_wavevector_of_this_cell": {"lower grain": 4.0, "upper grain": 6.0}, "change_in_the_resistance_on_every_other_k_point_percent": -2.4}}, "its_range_across_methods_as_percent_of_their_mean": 14.7, "resistivity_that_one_such_boundary_across_a_line_every_10_nm_would_add_uOhm_cm": {"r²SCAN": 3.48, "PBEsol": 3.08, "LAK": 3.58}, "resistance_over_that_of_a_wall_that_scatters_every_electron_at_random": {"r²SCAN": 0.48, "PBEsol": 0.45, "LAK": 0.49}, "copper_by_the_same_methods": {"of": "the same boundary", "specific_resistance_fOhm_m2": {"r²SCAN": 0.229, "PBEsol": 0.229, "LAK": 0.236}, "this_one's_over_that": {"r²SCAN": 1.5, "PBEsol": 1.3, "LAK": 1.5}}, "another_form_of_this_boundary": {"about": "In r²SCAN, the highest form on which one of the searches ended, as the relaxation's mesh ranked them.", "energy_J_m2": 0.6, "specific_resistance_fOhm_m2": 0.334}, "the_boundary": {"about": "In r²SCAN, against the perfect crystal with as many atoms. An atom is disturbed if its dozen or so nearest neighbours lie, as a root mean square, over 0.28 Å from their places on either side.", "repeat's_area_A2": 69.1, "excess_volume_A3_per_A2": 0.38, "disturbed_atoms_per_nm2": 31.8, "thickness_of_their_layer_A": 4.1, "change_in_pairs_within_3.41_A_per_nm2": {"Al–Al": -17.4}, "shortest_distances_A": {"Al–Al": {"here": 2.62, "in_the_bulk": 2.82}}, "roomiest_hole's_distance_to_its_atoms_A": {"here": 2.19, "in_the_bulk": 2.0}}, "structure": {"repeat_in_the_plane_A": [[7.4733, 0.0, 0.0], [-3.2028, 9.2458, 0.0]], "lower_crystal": {"fills_the_heights_below_A": 0.0, "vectors_A": [[-1.6014, 4.6229, 0.0], [-7.4733, 0.0, 0.0], [-1.6014, -2.2806, 0.4613]], "atoms_A": [["Al", 4.537, 1.14, -0.231]]}, "atoms_between_A": [["Al", -0.265, 8.105, 0.215], ["Al", 1.336, 3.482, 0.215], ["Al", -0.267, 1.203, 0.703], ["Al", -1.868, 5.826, 0.703], ["Al", 2.404, 8.171, 1.164], ["Al", 4.005, 3.548, 1.164], ["Al", 0.799, 5.89, 1.62], ["Al", 2.401, 1.267, 1.62], ["Al", -0.8, 3.605, 2.056], ["Al", -2.402, 8.228, 2.056], ["Al", 5.079, 1.331, 2.581], ["Al", 3.478, 5.954, 2.581], ["Al", 1.871, 3.675, 2.992], ["Al", 0.27, 8.298, 2.992], ["Al", -1.341, 6.018, 3.474], ["Al", 0.261, 1.395, 3.474], ["Al", 2.945, 8.358, 3.953], ["Al", 4.546, 3.735, 3.954], ["Al", 2.924, 1.449, 4.378], ["Al", 1.322, 6.072, 4.378], ["Al", -0.298, 3.788, 4.784], ["Al", -1.9, 8.411, 4.784], ["Al", 5.624, 1.527, 5.435], ["Al", 4.022, 6.15, 5.436], ["Al", 2.447, 3.854, 5.736], ["Al", 0.845, 8.477, 5.736], ["Al", 0.767, 1.595, 6.273], ["Al", -0.835, 6.218, 6.273], ["Al", 3.418, 8.569, 6.903], ["Al", 5.019, 3.946, 6.902], ["Al", 1.86, 6.259, 7.119], ["Al", 3.462, 1.636, 7.119], ["Al", -1.306, 8.634, 7.364], ["Al", 0.295, 4.011, 7.364], ["Al", 5.745, 1.313, 9.033], ["Al", 4.144, 5.936, 9.032], ["Al", 0.978, 2.158, 9.237], ["Al", -0.624, 6.781, 9.237], ["Al", 2.014, 7.806, 9.359], ["Al", 3.616, 3.183, 9.359], ["Al", -1.265, 4.071, 9.464], ["Al", -2.866, 8.694, 9.464], ["Al", 1.538, 4.993, 9.502], ["Al", 3.14, 0.37, 9.502], ["Al", -2.237, 7.136, 11.632], ["Al", -0.636, 2.513, 11.633], ["Al", 4.189, 1.634, 11.679], ["Al", 2.588, 6.257, 11.678], ["Al", 4.665, 4.409, 11.686], ["Al", 3.063, 9.032, 11.686], ["Al", -0.114, 5.312, 11.697], ["Al", 1.487, 0.689, 11.697], ["Al", 0.416, 8.057, 11.697], ["Al", 2.017, 3.434, 11.697], ["Al", 3.627, 7.471, 13.979], ["Al", -1.188, 8.388, 13.979], ["Al", 5.228, 2.848, 13.979], ["Al", 0.413, 3.765, 13.979], ["Al", -1.721, 5.62, 13.993], ["Al", 2.559, 1.915, 13.993], ["Al", -0.119, 0.997, 13.993], ["Al", 0.957, 6.538, 13.993], ["Al", 3.083, 4.695, 13.994], ["Al", 4.685, 0.072, 13.994]], "upper_crystal": {"fills_the_heights_above_A": 15.143, "vectors_A": [[-2.1352, 1.8492, 0.0], [-0.5338, -2.7737, 0.0], [0.5338, -1.541, 2.3063]], "atoms_A": [["Al", 3.088, 4.696, 13.99]]}}, "run_times": ["r²SCAN relaxation of the bulk, in our DFT code (1 atoms): 5 s on 16 vCPUs (AMD EPYC).", "search for the boundary's low forms, on the learned potentials NEP89, PET-MAD-XS and PET-MAD, 3 runs: 1,831 to 1,899 s each on 32 vCPUs (AMD EPYC).", "r²SCAN relaxation of a form of the boundary, in our DFT code, 5 runs (128 to 132 atoms): 14 to 25 s each on one H100.", "r²SCAN single points of the grains' perfect crystals, in our DFT code, 2 runs (1 atoms): 13 to 17 s each on one H100.", "r²SCAN single point of the bicrystal, in our DFT code, 2 runs (128 atoms): 38 to 39 s each on one H100.", "PBEsol relaxation of the bulk, in our DFT code (1 atoms): 5 s on 16 vCPUs (AMD EPYC).", "PBEsol single point of the bicrystal, in our DFT code (128 atoms): 32 s on one H100.", "PBEsol single points of the grains' perfect crystals, in our DFT code (1 atoms): 13 s on one H100.", "RPBE relaxation of the bulk, in our DFT code (1 atoms): 6 s on 16 vCPUs (AMD EPYC).", "RPBE single point of the bicrystal, in our DFT code (128 atoms): 31 s on one H100.", "RPBE single points of the grains' perfect crystals, in our DFT code (1 atoms): 15 s on one H100.", "r²SCAN transmission in our DFT code, 2 runs (200 atoms): 36 to 38 s each on one H100.", "PBEsol transmission in our DFT code (200 atoms): 37 s on one H100.", "LAK transmission in our DFT code (200 atoms): 66 s on one H100."]}